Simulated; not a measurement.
{"formula": "Ti2Rh5As", "space_group": "Pbam", "property": "electric field gradients and quadrupole couplings", "method": {"name": "r²SCAN", "program": "dft", "known_error": "In our tests on 74 crystals, 83 quadrupole couplings of various elements lay typically 10% from the measured ones, and within 25% four times in five, though small ones can be far off."}, "notes": ["The gradients are for atoms at rest. Vzz is the tensor's principal value of largest size. A coupling is the size of eQVzz/h, for the isotope's tabulated quadrupole moment Q (Stone, IAEA, INDC(NDS)-0833, 2021). A site's number counts its element's sites in the structure's order."], "caution": "Some of these results are doubtful; see the notes after them.", "values": {"sites": {"Ti": {"Vzz_1e21_V_per_m2": -2.06, "asymmetry": 0.43, "isotope": "49Ti", "quadrupole_coupling_size_MHz": 12.3, "highest_NQR_line_MHz": 2.58}, "Rh1": {"Vzz_1e21_V_per_m2": 5.35, "asymmetry": 0.9}, "Rh2": {"Vzz_1e21_V_per_m2": 3.27, "asymmetry": 0.08}, "Rh3": {"Vzz_1e21_V_per_m2": -4.83, "asymmetry": 0.27}, "As": {"Vzz_1e21_V_per_m2": 9.08, "asymmetry": 0.25, "Vzz_axis": "at 75° to its shortest bond (to Rh)", "isotope": "75As", "quadrupole_coupling_size_MHz": 68.3, "highest_NQR_line_MHz": 34.5}}}, "structure": {"cell": {"a": 5.423, "b": 10.526, "c": 3.934}, "sites": [["Ti", "4g", 0.1707, 0.1438, 0], ["Rh", "2b", 0, 0, 0.5], ["Rh", "4g", 0.1914, 0.3924, 0], ["Rh", "4h", 0.0723, 0.7418, 0.5], ["As", "2d", 0, 0.5, 0.5]], "relaxed_in": "r²SCAN", "starting_structure": "a calculated one from the Alexandria database"}, "ground_state": {"method": "r²SCAN", "program": "dft", "energy_above_hull_meV_per_atom": 0, "magnetic_order": "none"}, "notes_on_the_results": {"notes": ["By Löwdin's projections, As's p orbital along the axis of Vzz holds 1.15 electrons, and the two across it 1.21 each on average. These counts move charge from anions to cations, so they compare only between sites with like neighbours, and to about 0.03 electron. In our tests an imbalance of under 0.2 electron followed the gradient poorly.", "At Ti, Rh1, Rh2 and Rh3, a coarser mesh of k-points may change the gradient by up to a quarter, or by 0.04 × 10²¹ V/m² where it is small.", "Where the asymmetry is near 1, Vzz's sign and axis say little."]}, "run_times": {"this_property": ["r²SCAN single point with electric field gradients, 2 runs (16 atoms): 15 s (420 k-points) and 24 s (768 k-points) on 16 vCPUs (AMD EPYC).", "r²SCAN single point (16 atoms, 420 k-points): 29 s on 16 vCPUs (AMD EPYC).", "Together these used 18 vCPU-minutes."]}}